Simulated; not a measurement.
{"formula": "NaEuGeO4", "space_group": "Pnma", "property": "Mössbauer parameters", "of": {"nucleus": "151Eu"}, "method": {"name": "r²SCAN", "program": "dft", "known_error": "In our tests its isomer shifts missed 26 measured ones by 1.3 mm/s on average, of a range of 14."}, "notes": ["The parameters are for atoms at rest. Velocities are for the γ ray of 21.54 keV. The coupling is eQVzz, for the ground level's tabulated quadrupole moment Q of +903 mb (Stone, IAEA, INDC(NDS)-0833, 2021).", "The isomer shift is against EuF₃, from the density at the nucleus by a straight line that is fitted to the measured shifts of 26 sites. It spreads the shifts of Eu(II) about half as widely again as they are measured. For Eu(III) it has held only in oxides and a fluoride. Beside Cl and Br, r²SCAN left that ion partly divalent, and its shift 4 mm/s too low. We haven't compared this nucleus's calculated couplings with measured ones.", "Spin–orbit coupling is left out, which can move the gradients at and beside Eu. In our tests it moved some heavy elements' by next to nothing, and Bi's in Bi₂Se₃ by over half.", "The gradients are those of the magnetic state, whose order, uneven filling of the orbitals or slight distortion can give a site a gradient or an asymmetry that the structure's symmetry forbids.", "The line was fitted to shifts from −13.6 to +0.8 mm/s, so one outside that range may be further off.", "The remaining notes are on the crystal's structure and ground state.", "r²SCAN puts Eu's filled 4f levels too high, which narrows the gap of a compound of divalent Eu or closes it, and its volume can be 5% too small. It also binds trivalent Eu too weakly, by about 0.6 eV for each Eu atom beyond its usual error, in our test against measurement.", "Beside the open 4f shell of trivalent Ce, Eu or Yb, the gap in r²SCAN usually opens at the 4f levels, and was 4 to 8 times too narrow in our tests on five oxides.", "r²SCAN can choose the wrong magnetic order, or give one to a crystal that really has none."], "caution": "The crystal's structure or ground state is in some doubt; see the notes after the results.", "values": {"sites": {"Eu": {"isomer_shift_mm_per_s": 1.9, "quadrupole_coupling_mm_per_s": null}}}, "structure": {"cell": {"a": 11.533, "b": 6.612, "c": 5.262}, "sites": [["Na", "4a", 0, 0, 0], ["Eu", "4c", 0.2222, 0.25, 0.4916], ["Ge", "4c", 0.4064, 0.25, 0.9383], ["O", "4c", 0.0475, 0.25, 0.6837], ["O", "4c", 0.3953, 0.25, 0.2671], ["O", "8d", 0.1677, 0.5454, 0.2889]], "relaxed_in": "r²SCAN", "starting_structure": "a calculated one from the Materials Project"}, "ground_state": {"method": "r²SCAN", "program": "dft", "energy_above_hull_meV_per_atom": 0, "magnetic_order": "ferromagnetic"}, "notes_on_the_results": {"notes": ["At Eu the calculation gives a quadrupole coupling eQVzz of +15.76 mm/s, from Vzz = +12.5 along c and η = 0.42, with Vzz in 10²¹ V/m².", "No quadrupole coupling is given as a value, since the f shell isn't half full, and this calculation can't be relied on for which of its orbitals are filled.", "No hyperfine field is given, since in our tests at Eu and Gd its contact part was 3 to 8 times the whole measured field.", "The remaining notes are on the crystal's structure and ground state.", "Its Eu has a moment of about 6 μB, which marks it as trivalent, or nearly so. The real trivalent ion has no moment in its ground state, since its orbital moment, which is left out here, cancels its spin. r²SCAN also puts its one empty majority-spin 4f level at or just above the Fermi level, which closes any real gap or makes it far too narrow."]}, "run_times": {"this_property": ["r²SCAN single point with electric field gradients (28 atoms, 128 k-points, spin-polarised): 98 s on 16 vCPUs (AMD EPYC)."]}}